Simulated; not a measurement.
{"formula": "Ba2H3I", "space_group": "P-3m1", "property": "elastic stiffness", "method": {"name": "r²SCAN, from the stresses under strains of about 1% with the atoms relaxed, at 0 K", "program": "dft", "known_error": "In our tests of r²SCAN on semiconductors and insulators without moments, the bulk modulus was typically 6% from the measured one (167 crystals), and the shear modulus 4%, mostly too high (57)."}, "notes": ["The constants are the independent ones, in Voigt's notation, with x along a and y in the plane of a and b.", "The first three moduli are a polycrystal's, as Hill's means of Reuss's and Voigt's bounds, and they give the sound speeds and the Debye temperature. The hydrostatic bulk modulus is a single crystal's, in the limit of zero pressure. The minimum conductivity is Cahill's estimate of what vibrations alone would carry in the same solid fully disordered, at high temperature, and isn't the crystal's.", "An elastically stable crystal can still have unstable vibrations.", "The values leave out spin–orbit coupling.", "The remaining notes are on the crystal's structure and ground state.", "The gap in r²SCAN is typically 20 to 30% too narrow, by our tests."], "structure": {"cell": {"a": 4.511, "c": 8.094}, "sites": [["Ba", "2d", "1/3", "2/3", 0.184], ["H", "1a", 0, 0, 0], ["H", "2d", "1/3", "2/3", 0.8564], ["I", "1b", 0, 0, 0.5]], "relaxed_in": "r²SCAN", "starting_structure": "a calculated one from the Materials Project"}, "values": {"bulk_modulus_GPa": 29.3, "shear_modulus_GPa": 16.9, "young_modulus_GPa": 42.5, "poisson_ratio": 0.26, "elastically_stable": true, "elastic_constants_GPa": {"C11": 57.8, "C12": 18.4, "C13": 15.0, "C33": 52.1, "C44": 17.7, "C14": 9.4}, "density_g_per_cm3": 4.71, "hydrostatic_bulk_modulus_GPa": 29.2, "bulk_modulus_bounds_GPa": [29.2, 29.4], "shear_modulus_bounds_GPa": [14.8, 19.0], "universal_anisotropy_index": 1.4, "bulk_over_shear_modulus": 1.74, "young_moduli_along_x_y_z_GPa": [41.0, 41.0, 46.2], "linear_compressibilities_along_x_y_z_per_TPa": [10.5, 10.5, 13.1], "longitudinal_sound_speed_km_per_s": 3.32, "transverse_sound_speed_km_per_s": 1.89, "mean_sound_speed_km_per_s": 2.1, "debye_temperature_K": 218, "minimum_lattice_thermal_conductivity_W_per_m_K": 0.48}, "ground_state": {"method": "r²SCAN", "program": "dft", "energy_above_hull_meV_per_atom": 0, "magnetic_order": "none"}, "run_times": {"this_property": ["r²SCAN relaxation in a fixed cell for the elastic constants, 4 runs (6 atoms, 196 k-points, 3 steps): 8 to 9 s each on 16 vCPUs (AMD EPYC), summing to 34 s."]}}